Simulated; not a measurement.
{"formula": "C22H22CoN4O6", "space_group": "P-1", "property": "one free layer's structure and bands, and the energy to peel it off the crystal", "method": {"name": "r²SCAN+rVV10, with HSE06 for the gap that is marked so", "program": "dft", "known_error": "Layers with moments or a Hubbard U are all but untested against measurement, and in our tests of r²SCAN+rVV10 on others its exfoliation energies lay within the wide scatter of measurements for three crystals and 35% under the one measurement for a fourth, the gaps of 11 monolayers were on average a fifth narrower than tunnelling spectra give on a substrate (which itself narrows them), and the ionisation energies of three dichalcogenides were within 0.15 eV of the usual values on a substrate, so that with the narrow gaps their affinities came out 0.4 to 0.6 eV too large, while wide-gap BN's ionisation energy was 1.5 eV too small. Those tests were all without HSE06."}, "notes": ["The layers touch through hydrogen atoms and may be held by hydrogen bonds, which hold none of the crystals in our tests.", "The layer's values leave out spin–orbit coupling.", "The free layer keeps the order of spins that it has within the crystal, and no other was tried.", "The shortest contact between the crystal's layers is H–O.", "The layer was relaxed with about 14 Å of vacuum between its images, keeping its symmetry, and wasn't tested for distortions or unstable vibrations. Its cell is converged to about 0.3% by its stress, with any steps made between relaxations in fixed cells.", "The space group and the ground state are the bulk crystal's, as are the sizes of the errors in the later notes, though their warnings about the method hold for the layer too.", "The remaining notes are on the crystal's structure and ground state.", "Without a U, the gap in r²SCAN+rVV10 of a compound with moments on an open d shell can be several times too narrow.", "r²SCAN+rVV10 can choose the wrong magnetic order, or give one to a crystal that really has none."], "caution": "Some of these results are doubtful; see the notes after them.", "structure": {"free_layer": {"layer_group_in_its_standard_setting": "p-1", "cell": {"a": 10.655, "b": 11.293, "gamma": 110.9}, "columns": ["element", "x", "y", "height_Å", "moment_within_its_sphere_μB"], "atoms": [["N", 0.2095, 0.0655, -0.523, 0.03], ["N", 0.4573, 0.4387, -0.112, 0.0], ["N", 0.5427, 0.5613, 0.112, 0.0], ["N", 0.7905, 0.9345, 0.523, 0.03], ["H", 0.977, 0.4377, -2.386, 0.0], ["H", 0.8663, 0.925, -2.26, 0.0], ["H", 0.9383, 0.0745, -2.142, 0.0], ["H", 0.4288, 0.9503, -1.922, 0.0], ["H", 0.9949, 0.6567, -1.706, 0.0], ["H", 0.5858, 0.1684, -1.425, 0.0], ["H", 0.7008, 0.3876, -1.36, 0.0], ["H", 0.1865, 0.8912, -1.325, 0.0], ["H", 0.3068, 0.6798, -0.227, 0.0], ["H", 0.7508, 0.7539, -0.19, 0.0], ["H", 0.2819, 0.516, -0.066, 0.0], ["H", 0.7181, 0.484, 0.066, 0.0], ["H", 0.2492, 0.2462, 0.19, 0.0], ["H", 0.6932, 0.3202, 0.227, 0.0], ["H", 0.8135, 0.1088, 1.325, 0.0], ["H", 0.2992, 0.6124, 1.36, 0.0], ["H", 0.4142, 0.8316, 1.425, 0.0], ["H", 0.0051, 0.3433, 1.706, 0.0], ["H", 0.5712, 0.0497, 1.922, 0.0], ["H", 0.0617, 0.9255, 2.142, 0.0], ["H", 0.1337, 0.075, 2.26, 0.0], ["H", 0.023, 0.5623, 2.386, 0.0], ["Co", 0.0, 0.0, 0.0, 2.58], ["C", 0.3931, 0.0186, -1.451, 0.0], ["C", 0.9874, 0.4664, -1.346, 0.0], ["C", 0.4804, 0.1405, -1.173, 0.0], ["C", 0.2588, 0.9848, -1.121, 0.0], ["C", 0.9976, 0.5875, -0.968, 0.0], ["C", 0.9771, 0.247, -0.788, 0.0], ["C", 0.43, 0.2269, -0.589, 0.0], ["C", 0.9895, 0.3781, -0.379, 0.0], ["C", 0.6658, 0.3901, -0.336, 0.0], ["C", 0.5175, 0.3589, -0.319, 0.0], ["C", 0.293, 0.1834, -0.275, 0.0], ["C", 0.707, 0.8166, 0.275, 0.0], ["C", 0.4825, 0.6411, 0.319, 0.0], ["C", 0.3342, 0.6099, 0.336, 0.0], ["C", 0.0105, 0.6219, 0.379, 0.0], ["C", 0.57, 0.7731, 0.589, 0.0], ["C", 0.0229, 0.753, 0.788, 0.0], ["C", 0.0024, 0.4125, 0.968, 0.0], ["C", 0.7412, 0.0152, 1.121, 0.0], ["C", 0.5196, 0.8595, 1.173, 0.0], ["C", 0.0126, 0.5336, 1.346, 0.0], ["C", 0.6069, 0.9814, 1.451, 0.0], ["O", 0.9511, 0.9898, -2.052, 0.02], ["O", 0.9316, 0.2084, -1.926, 0.0], ["O", 0.9856, 0.8164, -0.077, 0.04], ["O", 0.0144, 0.1836, 0.077, 0.04], ["O", 0.0684, 0.7916, 1.926, 0.0], ["O", 0.0489, 0.0102, 2.052, 0.02]], "relaxed_in": "r²SCAN+rVV10"}, "bulk_crystal": {"cell": {"a": 6.606, "b": 8.459, "c": 9.787, "alpha": 96.05, "beta": 94.95, "gamma": 93.97}, "sites": [["N", "2i", 0.0124, 0.5373, 0.5663], ["N", "2i", 0.1, 0.7668, 0.9591], ["H", "2i", 0.0121, 0.7574, 0.7517], ["H", "2i", 0.1536, 0.8927, 0.4026], ["H", "2i", 0.195, 0.7547, 0.1638], ["H", "2i", 0.1835, 0.2682, 0.5124], ["H", "2i", 0.1781, 0.2259, 0.6868], ["H", "2i", 0.2995, 0.3514, 0.8828], ["H", "2i", 0.2922, 0.8276, 0.6327], ["H", "2i", 0.3347, -0.0042, 0.8716], ["H", "2i", 0.3305, 0.4873, 0.1213], ["H", "2i", 0.3516, 0.1202, 1.0015], ["H", "2i", 0.3889, 0.336, 0.6385], ["Co", "1a", 0, 0, 0], ["C", "2i", 0.0843, 0.6941, 0.8306], ["C", "2i", 0.1245, 0.4666, 0.6529], ["C", "2i", 0.1535, 0.5439, 0.796], ["C", "2i", 0.188, 0.6923, 0.0608], ["C", "2i", 0.2463, 0.4691, 0.9026], ["C", "2i", 0.263, 0.5445, 0.0364], ["C", "2i", 0.2229, 0.3152, 0.6196], ["C", "2i", 0.3055, 0.9385, 0.4457], ["C", "2i", 0.3418, 0.0708, 0.2305], ["C", "2i", 0.382, 0.9036, 0.5744], ["C", "2i", 0.4231, 0.0349, 0.3704], ["O", "2i", 0.1565, 0.0272, 0.1928], ["O", "2i", 0.2645, 0.0844, 0.9133], ["O", "2i", 0.4625, 0.1396, 0.1581]], "relaxed_in": "r²SCAN+rVV10", "starting_structure": "a measured one from the Crystallography Open Database"}}, "values": {"exfoliation_energy_meV_per_Å2": 15.7, "exfoliation_energy_meV_per_atom": 33, "layer_band_gap_eV": 1.3, "layer_gap_is_direct": true, "layer_valence_top_at": "Γ", "layer_conduction_bottom_at": "Γ", "layer_band_gap_hse06_eV": 3.06, "layer_ionisation_energy_eV": 4.57, "layer_electron_affinity_eV": 3.27, "layer_magnetic_order": "ferromagnetic", "layer_net_moment_μB_per_formula_unit": 3.0, "layer_thickness_between_outermost_nuclei_Å": 4.77, "layer_strain_when_freed_percent": {"least": -4.4, "greatest": 2.3}, "layer_spacing_in_the_crystal_Å": 4.7, "shortest_contact_between_layers_Å": 1.84}, "ground_state": {"method": "r²SCAN+rVV10", "program": "dft", "energy_above_hull_meV_per_atom": 194, "magnetic_order": "ferromagnetic", "kind_of_order_is_decided_in_this_method": false}, "notes_on_the_results": {"notes": ["The layer changes its shape when it's freed, with atoms moving by up to 0.7 Å.", "Where the edges lie is less sure than the gap, since other valleys may come close.", "In HSE06, by the DFT code, at the same positions and without spin–orbit coupling, the layer's gap is 3.06 eV. The crystal's gap in HSE06 is 3.21 eV.", "The remaining notes are on the crystal's structure and ground state.", "The magnetic order is undecided, since the lowest states are too close to rank with confidence.", "The gap depends on the order: in r²SCAN+rVV10 and on the same k-points, another state, with opposed spins and no net moment, has a gap that is 0.06 eV wider."]}, "run_times": {"this_property": ["r²SCAN+rVV10 single point, 18 runs (55 atoms, spin-polarised): from 24 s to 1.7 min (both of those: 24 k-points) on 16 vCPUs (AMD EPYC), summing to 12 min.", "r²SCAN+rVV10 relaxation in a fixed cell, 12 runs (55 atoms, spin-polarised): from 47 s (24 k-points, 11 steps) to 2.6 min (4 k-points, cell with vacuum, 14 steps) on 16 vCPUs (AMD EPYC), summing to 19 min.", "r²SCAN+rVV10 single point with band energies, 2 runs (55 atoms, 6 k-points, spin-polarised, cell with vacuum): 67 s (bands at 14 k-points) and 81 s (bands at 36 k-points) on 16 vCPUs (AMD EPYC).", "HSE06 single point with band energies, 2 runs (55 atoms, bands at 1 k-point, spin-polarised): 82 s (18 k-points) and 2.0 min (4 k-points, cell with vacuum) on 32 vCPUs (AMD EPYC).", "Together these used 11 vCPU-hours."]}}